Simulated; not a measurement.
{"formula": "Ca2Ti3O8", "space_group": "C2/m", "property": "point defect", "of": {"defect": "interstitial O"}, "method": {"name": "r²SCAN supercell at one k-point, searched from several starting structures in PBEsol, relaxed in VASP, given its energies by single points in our DFT code, corrected for its size, and set against HSE06's band edges", "program": "VASP 6.6.1 for the supercells' structures, with our DFT code for their energies, our DFT code for the band edges and the permittivity, and pydefect 0.10.1 for the correction", "known_error": "This sort of defect wasn't checked systematically, but donors' levels deeper than 0.1 eV were 0.4 eV from measured ones on average, and anion vacancies' 0.6 eV; formation energies were 0.5 eV off for Schottky and Frenkel pairs, nearly all in halides, and a like calculation of neutral oxygen vacancies was 0.8 eV off. All those tests but the oxygen vacancies' had VASP's energies for the supercells, and not our DFT code's. The cells weren't relaxed again in our DFT code, which would usually change the energies only slightly. A capture's relaxation and emission peak are more sensitive to that."}, "notes": ["Charges from +4 to −2 were calculated, in a supercell of 78 atoms whose images lie 10.1 Å apart. There, at one mean-value k-point, away from Γ, VASP relaxed 22 defect structures with PBEsol, and then, with r²SCAN, the best at each charge that the defect held. A relaxation stops, often at its first step in the second functional, once it is predicted to gain under 4 meV more in the first or 8 meV in the second, and that gain is counted. One that runs out of steps may have up to 50 meV left. The size correction (after Kumagai and Oba) uses a static permittivity of 11 to 65 by axis.", "The remaining notes are on the crystal's structure and ground state.", "In a wide-gap oxide of Ti, V, Nb, Ta, Mo or W, the gap in r²SCAN is typically 0 to 15% below the measured edge of absorption, by our tests."], "caution": "Some of these results are doubtful; see the notes after them.", "structure": {"cell": {"a": 11.134, "b": 6.07, "c": 5.05, "beta": 110.51}, "sites": [["Ca", "4i", 0.2747, 0, 0.8382], ["Ti", "2a", 0, 0, 0], ["Ti", "4h", 0, 0.2662, 0.5], ["O", "4i", 0.0994, 0, 0.4054], ["O", "4i", 0.3965, 0, 0.548], ["O", "8j", 0.1037, 0.2201, 0.8933]], "relaxed_in": "r²SCAN", "starting_structure": "a calculated one from the Materials Project"}, "values": {"host_band_gap_eV": 4.42, "stable_charges": [3, 2, 0, -2], "further_charges_may_be_stable": true, "transition_levels": [{"charges": "+3/+2", "above_valence_band_eV": 0.88, "below_conduction_band_eV": 3.53}, {"charges": "+2/0", "above_valence_band_eV": 1.27, "below_conduction_band_eV": 3.15}, {"charges": "0/-2", "above_valence_band_eV": 2.38, "below_conduction_band_eV": 2.03}], "formation_energy_with_fermi_level_at_valence_band_top_eV": {"+3": -1.34, "+2": -0.46, "+1": 0.86, "0": 2.08, "-1": 4.81, "-2": 6.85}, "formation_energy_with_fermi_level_in_mid_gap_eV": 2.08, "growth_for_these_energies": {"favours_the_defect": "most", "chemical_potentials_from_elements_at_0_K_eV": {"O": -1.1}, "in_equilibrium_with": ["the phases into which the crystal would decompose, in its place", "O₂ gas at 1000 K and 1 bar"]}, "opposite_growth": {"chemical_potentials_from_elements_at_0_K_eV": {"O": -4.23}, "in_equilibrium_with": ["the phases into which the crystal would decompose, in its place", "solid CaTi₂O₅ (structure by analogy)", "solid CaTiO₃ from the Materials Project", "solid Ti₄O₇ from the Materials Project"], "adds_to_formation_energy_eV": 3.13}, "unpaired_electrons": {"+3": 1, "+2": 0, "0": 0, "-2": 0}, "capture_of_a_carrier": {"charge_before": -1, "captures": "electron", "zero_phonon_line_eV": 2.38, "relaxation_energy_eV": 1.47, "mean_phonon_energy_meV": 68, "huang_rhys_factor": 21.5, "classical_barrier_to_nonradiative_capture_eV": 0.14, "emission_peak_if_radiative_eV": 0.91, "emission_width_at_300_K_eV": 0.8}}, "ground_state": {"method": "r²SCAN", "program": "our DFT code", "energy_above_hull_meV_per_atom": 9, "magnetic_order": "none"}, "notes_on_the_results": {"notes": ["Aligned by the mean electrostatic potential, HSE06's valence-band top lies 0.67 eV below r²SCAN's, and its conduction-band bottom 0.53 eV above r²SCAN's, whose gap is 3.22 eV with the supercell's settings. Unless it is said below, a deep level stays put while those edges move, so its depth changes by that edge's shift.", "The formation energies and levels are from single points in our DFT code with r²SCAN, at the same k-point, on the structures that VASP relaxed: the perfect cell's and the defect's at charges of +4, +3, +2, +1, 0, −1 and −2, and also as the trapped hole distorts it. The elements' energies are our DFT code's too, as the chemical potentials are. The structures, the spins, the orbitals that decide which states count and the relaxation that follows a capture are VASP's. So are r²SCAN's own gap and band edges above, and the energy by which the perfect crystal traps a carrier, which therefore compares only roughly with the energies here.", "The level (+2/0) takes more than one electron at once, but there the charge +1 lies 0.05 eV higher, so near that a negative U isn't shown. The level (0/−2) takes more than one electron at once (negative U), and there the charge −1 lies 0.34 eV higher.", "At a charge of −2, it has 2 Ti at 1.85 to 1.98 Å and 1 Ca at 2.36 Å, and one O atom has moved 1.2 Å away from it. At a charge of 0, it has 1 O at 1.49 Å, and one O atom has moved 0.9 Å away from it. At a charge of +2, it has 2 O at 1.47 to 1.49 Å. At a charge of +3, with one unpaired electron and 85% of the atoms' spin on three O, it has 2 O at 1.36 Å.", "These energies put the crystal 9 meV per atom above its competing phases of other formulas, which is within the functional's error, so it is taken as level with them, which narrows the chemical potentials' range or fixes them. From its element at 0 K, whatever else that would form, it costs 1.10 eV less.", "At a charge of −1 the defect can capture an electron from the conduction-band bottom, which frees 2.38 eV. The atoms then move, by 2.2 amu^½ Å in mass-weighted distance, and give 1.47 eV to phonons, so the emission peaks at 0.91 eV. Of that relaxation, 0.37 eV is the correction for the cell's size, mostly for the ions' polarisation beyond it. The motion and its forces are only those within the cell. By the forces that set off that motion, the phonons' mean energy is 68 meV, and so the Huang–Rhys factor is 22. That makes the band 0.75 eV wide at half its height in the cold, and 0.80 eV at 300 K. The two states' parabolas cross 0.14 eV up, which is the classical barrier to capture without light. Any error in HSE06's gap passes into these energies. This capture is at the level (−1/−2), 2.04 eV above the valence-band top and 2.38 eV below the conduction-band bottom. That isn't among the levels above, since the state at a charge of −1 misses being stable by 0.34 eV where it comes nearest. In that state, with one unpaired electron and 83% of the atoms' spin on two O, it has 2 Ti at 1.97 to 2.01 Å, 2 O at 2.00 to 2.38 Å and 2 Ca at 2.43 to 2.51 Å, and one O atom has moved 1.1 Å away from it. Stiff modes rule the phonons' mean energy, so the Huang–Rhys factor is a lower bound. The electron is taken from its band's edge, though by this method it first traps itself in this crystal, by 0.53 eV, which would lower the zero-phonon line by as much. In our tests in GaN, this method's emission peaks were 0.15 to 0.9 eV too low.", "With the Fermi level at the valence-band top, the formation energy is −0.17 eV at a charge of +4. By these runs that charge is never stable, and in a larger cell the defect may not keep it.", "O₂ is taken as no richer than at 1000 K and 1 bar, and all else is at 0 K. With the Fermi level less than 0.45 eV above the valence-band top, or less than 0.99 eV below the conduction-band bottom, its energy is below zero, so it would form until it had pushed the Fermi level back.", "By this method, the last hole at a charge of +3 is bound hardly more deeply, if at all, than one that traps itself in the perfect crystal, which gains 0.71 eV with its self-interaction avoided. So it may belong or pass to the host, and that charge may not be stable. Each charge's spin was chosen at a k-point that splits degenerate levels, and in PBEsol unless another came close there, so a higher one may be the true one. Only its likeliest places were calculated, so a lower one may have been missed. Only the nearest neighbours are listed, so longer bonds may be left out. In such a compound of Ti, HSE06's gap may be too wide as well as too narrow, and the levels' depths err with it. The edges' error also passes into the formation energies of charged states, and of those with a shallow or localised carrier."]}, "run_times": {"this_property": ["Our DFT code, r²SCAN single point, 10 runs: from 7 s (13 atoms, 60 k-points) to 63 s (79 atoms, 1 k-point, spin-polarised, charged cell) on 4 vCPUs (Intel Xeon), summing to 6.6 min.", "Our DFT code, HSE06 single point with band energies (13 atoms, 32 k-points, bands at 7 k-points): 51 s on 16 vCPUs (AMD EPYC).", "Our DFT code, r²SCAN single point with band energies, 2 runs (13 atoms, 135 k-points): 11 s (bands at 4 k-points) and 24 s (bands at 16 k-points) on 4 vCPUs.", "Our DFT code, r²SCAN DFPT Γ-point phonons, permittivity and Born charges with their ground state (13 atoms, 60 k-points, further k-points of its own for the field's response): 38 s on 4 vCPUs (AMD EPYC 9R45).", "pydefect, finite-size charge corrections, 33 runs: 2 to 8 s each on 4 vCPUs (AMD EPYC), summing to 99 s.", "Its runs, timed or not, include those on the perfect crystal, and any on an element, but not those behind its hull of competing phases."]}}